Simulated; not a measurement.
{"property": "XPS core-level shifts at a defect", "host": "litharge-type SnO", "formula": "SnO", "space_group": "P4/nmm", "defect": "an interstitial H", "symbol": "H_i(+1)", "charge": 1, "series": ["Core-level shifts of the host's atoms around an interstitial guest in litharge-type SnO"], "method": "Every value is calculated by DFT, and not measured, in the plane-wave PAW program VASP 6.6.1. The cell has 120 sites, on a lattice from r²SCAN in our DFT code, with one mean-value k-point, a cutoff of 410 eV and the PAW files H, O and Sn_d. The start is the lowest state of this charge in an earlier search of many sites, shapes and spins, in r²SCAN and HSE06. Its relaxation is in the meta-GGA r²SCAN, as a closed shell. That state's bonds, charges and core levels are used to choose at most three atoms, within 5.5 Å of the defect. On that structure, r²SCAN, the screened hybrid HSE06 and the GGA PBEsol give each one's binding energy as the difference of two total energies (ΔSCF), without and with a whole core hole. Its electron leaves the cell, the valence electrons relax, and the atoms and the other core electrons are held. The hole has no spin, and there is no spin–orbit coupling. Such an energy holds a constant of the PAW file, so only its shift is given, from a reference in the same supercell. Our own code aligns each cell with the perfect one by its far atoms' core levels, and takes out the potential of a charged defect's images, as Kumagai and Oba's point charges (Phys. Rev. B 89, 195205) in the crystal's calculated static permittivity. Bader charges are from critic2, with the smooth valence density summed in the whole density's basins, so they can differ from all-electron ones. The warm-ups start from neutral atoms' density, which in a charged cell draws a harmless warning from VASP's mixer (BRMIX).", "definitions": "A positive shift is to a higher binding energy. It's that between two peaks of one sample, with one Fermi level, in the limit of few defects. A defect that moves the Fermi level also moves all the peaks together, which isn't counted. A charged defect's own potential is counted, with no screening by free carriers or by a nearby defect of the other sign. The initial-state part is from the Kohn–Sham core level in the ground state, and the screening part is the rest, which is negative where the electrons screen the hole better than at the reference. The final state is the one that an SCF with a closed shell reached, and there are no satellites, widths or intensities. Few atoms lie beside a dilute defect, so a shift doesn't show that its peak could be seen. A small v is a vacancy.", "lab_check": "This method missed its lab check, whose mark was a mean miss of 25%. On 36 shifts of a host's atom with one or two known bonds changed, r²SCAN's mean miss was 0.63 eV, or 56% of the measured shifts' mean size (59% in HSE06 and 52% in PBEsol). Of the 34 that were measured at 0.3 eV or more, it gave 33 the right sign and 1 almost no shift, but it gave the smaller shift of Si–H in silicon the wrong sign. All are lines of O, C, Si, Ge or As, so no metal's line was checked, and none was measured at a lone defect in a bulk crystal. They are of the same bond at a surface, at an interface or in a film, where its strain, screening and charge differ. Our shift was too large in 13 of the 14 where our defect was charged (mostly O–H), and too small in 15 of the 22 where it was neutral. On 6 shifts between two forms of a guest, mostly in heavily doped or implanted samples, r²SCAN's mean miss was 2.55 eV (89%), with every sign right. Most of that miss is from two shifts in SiO₂ between forms of opposite charge, which it made about 2.5 times too large.", "known_error": "In our tests in r²SCAN, a cell about twice as large moved 35 shifts at 16 charged defects by a mean 0.02 eV (1.5% of their mean size) and at most 0.08, and 12 shifts at 6 neutral ones by a mean 0.04 eV (6%) and at most 0.15, at a deep defect in silicon. A cutoff of 600 eV with harder PAW files for the light elements moved 20 shifts by a mean 0.01 eV (0.7%). Like atoms' core levels in the perfect cells differ by up to 0.04 eV, and mostly by under 0.01, so a shift of under 0.1 eV means little. Searching 61 defects again, with three times the random moves, found a lower state at 7 of their 183 stable charges (4%).", "notes": ["H has no core level."], "lines": [{"line": "O 1s", "atom": "O2", "which": "an O that is bonded to H, and is on or near a site of its own, 1.0 Å from the nearest part of the defect", "neighbours_in_r²SCAN": "1 H at 0.99 Å and 3 Sn at 2.24 to 2.34 Å", "Bader_charge_in_r²SCAN_e": -1.34, "against": "the line of O in the perfect crystal", "shift_eV": {"r²SCAN": 1.58, "HSE06": 1.6, "PBEsol": 1.46}, "agreement_between_methods": "The three methods agree on the sign. They span 0.14 eV, or 9% of their mean size.", "parts_in_r²SCAN_eV": {"initial_state": 0.98, "screening": 0.6}, "alignment_and_images_included_in_r²SCAN_eV": 0.16, "reference_sites_in_r²SCAN": [{"neighbours": "4 Sn at 2.23 Å", "Bader_charge_e": -1.32}]}, {"line": "Sn 3d", "atom": "Sn17", "which": "the Sn whose bonds the defect changes most, or one of several such, which is on or near a site of its own, 4.1 Å from the nearest part of the defect", "neighbours_in_r²SCAN": "3 O at 2.12 to 2.19 Å", "Bader_charge_in_r²SCAN_e": 1.27, "against": "the line of Sn in the perfect crystal", "shift_eV": {"r²SCAN": 0.2, "HSE06": 0.28, "PBEsol": 0.2}, "agreement_between_methods": "The three methods agree on the sign. They span 0.08 eV, or 35% of their mean size.", "parts_in_r²SCAN_eV": {"initial_state": 0.41, "screening": -0.21}, "alignment_and_images_included_in_r²SCAN_eV": 0.15, "reference_sites_in_r²SCAN": [{"neighbours": "4 O at 2.23 Å", "Bader_charge_e": 1.32}]}], "structure_in_r²SCAN": {"shape": "One H lies between the sites, with 1 O at 0.99 Å. Of the host's other atoms, these have drawn apart: Sn–O from 2.22 to 3.10 Å.", "largest_force_eV_per_Å": 0.04, "triplet_above_the_closed_shell_at_this_structure_and_k_point_eV": 0.81, "nearest_and_most_shifted_atoms": {"columns": "atom, x, y and z (Å from the defect's middle), Bader charge (e), and initial-state shift (eV; O 1s and Sn 3d) from its own site in the perfect crystal, or for one of the defect's own atoms from its reference", "rows": ["H1 0.000 0.000 0.000 +0.58 –", "O2 -0.628 0.020 0.766 -1.34 +0.98", "Sn3 -1.086 2.216 0.257 +1.32 +0.20", "Sn4 -1.110 -2.215 0.256 +1.32 +0.20", "Sn5 0.774 -0.047 -2.397 +1.34 +0.17", "Sn6 0.750 -0.008 2.535 +1.32 +0.30", "O7 0.707 -2.058 1.523 -1.31 +0.09", "O8 0.792 2.070 1.496 -1.31 +0.10", "O9 2.580 -0.037 1.472 -1.31 +0.26", "Sn10 2.638 -1.977 0.328 +1.32 +0.16", "Sn11 2.688 1.944 0.338 +1.32 +0.17", "O12 -2.805 1.819 1.510 -1.31 +0.28", "O13 -2.818 -1.809 1.514 -1.31 +0.31", "O14 -1.095 -0.032 -3.575 -1.32 +0.13", "Sn15 -2.948 -0.002 -2.333 +1.33 +0.11", "O16 0.790 1.893 -3.453 -1.31 +0.17", "Sn17 -3.043 0.006 2.712 +1.27 +0.41", "O18 -1.145 -3.993 1.524 -1.31 +0.26", "O19 -4.851 0.020 1.613 -1.31 +0.37"]}, "primitive_cell_Å": ["3.8079 0.0000 0.0000", "0.0000 3.8079 0.0000", "0.0000 0.0000 4.9387"], "supercell_matrix": [[-1, -2, 2], [2, 1, 2], [-2, 3, 0]], "nearest_image_Å": 13}, "run_times": ["r²SCAN relaxation in VASP, with core levels and a triplet's single point (121 atoms): 957 s on 16 vCPUs (AMD EPYC).", "r²SCAN relaxation of the perfect cell in VASP, with core levels (120 atoms): 358 s on 16 vCPUs (Intel Xeon).", "r²SCAN single point in VASP, and its Bader charges in critic2, 2 runs (120 to 121 atoms): 309 to 470 s each on 16 vCPUs (AMD EPYC).", "r²SCAN single points without a core hole and with each, in VASP, from a semilocal warm-up, 3 runs (120 to 121 atoms): 631 to 1,772 s each on 16 vCPUs (AMD EPYC, Intel Xeon).", "HSE06 single point without a core hole, in VASP, from a semilocal warm-up, 2 runs (120 to 121 atoms): 1,122 to 1,833 s each on 16 vCPUs (AMD EPYC).", "HSE06 single point with a core hole, in VASP, from a semilocal warm-up, 4 runs (120 to 121 atoms): 1,395 to 1,680 s each on 16 vCPUs (AMD EPYC, Intel Xeon).", "PBEsol single points without a core hole and with each, in VASP, from a semilocal warm-up, 3 runs (120 to 121 atoms): 269 to 671 s each on 16 vCPUs (Intel Xeon).", "PBEsol single point without a core hole, in VASP, from a semilocal warm-up (120 atoms): 191 s on 16 vCPUs (AMD EPYC)."]}